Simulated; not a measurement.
{"formula": "Ta4Nb3Mo2", "space_group": "P-1", "property": "plasma frequency and Fermi velocity", "method": {"name": "r²SCAN", "program": "The DFT code and BoltzTraP2 26.3.1", "known_error": "In our tests on 28 metals, its plasma frequencies missed the measured ones by 13% in the median and were mostly too high, most of all in the magnets Fe and FeSn, at 1.7 and 2.6 times the measured."}, "notes": ["The sums over the Fermi surface are at 300 K, without spin–orbit coupling. The plasma frequency is Drude's, unscreened. All electrons are taken to have one mean free path λ, which isn't calculated. Correlations that make electrons heavier are left out."], "caution": "Some of these results are doubtful; see the notes after them.", "structure": {"cell": {"a": 5.576, "b": 7.403, "c": 8.419, "alpha": 76.09, "beta": 71.28, "gamma": 75.43}, "sites": [["Ta", "2i", 0.0806, 0.1608, 0.0648], ["Ta", "2i", 0.0834, 0.1759, 0.715], ["Ta", "2i", 0.2486, 0.4961, 0.8398], ["Ta", "2i", 0.4167, 0.8319, 0.6116], ["Nb", "2i", 0.2499, 0.5096, 0.4931], ["Nb", "2i", 0.4156, 0.8231, 0.9476], ["Nb", "2i", 0.4154, 0.8432, 0.2756], ["Mo", "2i", 0.0824, 0.1678, 0.388], ["Mo", "2i", 0.2472, 0.4978, 0.1679]], "relaxed_in": "r²SCAN", "starting_structure": "a calculated one from the Alexandria database"}, "values": {"plasma_frequency_eV": 5.22, "rms_fermi_velocity_1e5_m_per_s": 4.22, "resistivity_times_mean_free_path_1e-16_ohm_m2": 8.51, "lowest_plasma_frequency_eV": 4.89, "highest_plasma_frequency_eV": 5.68, "resistivity_times_mean_free_path_along_best_axis_1e-16_ohm_m2": 7.03, "resistivity_times_mean_free_path_along_worst_axis_1e-16_ohm_m2": 9.9}, "ground_state": {"method": "r²SCAN", "program": "dft", "energy_above_hull_meV_per_atom": 40, "magnetic_order": "none"}, "notes_on_the_results": {"notes": ["The plasma frequency is 5.68 eV at 13° from [1−10], 5.06 at 11° from [11−1] and 4.89 at 3° from [111], with a root mean square of 5.22. On their own k-mesh, these sums have 1.02 states per eV and atom at the Fermi level.", "The resistivity times λ is 7.03 × 10⁻¹⁶ Ω m² at 18° from [1−10], 9.15 at 18° from [11−1] and 9.90 at 9° from c, with a harmonic mean of 8.51.", "These figures aren't quite converged: between the two densest k-meshes that were used, the lowest, the middle and the highest plasma frequency differ by 0.16, 0.19 and 0.17 eV, and their root mean square by 3%.", "A check of the slopes at some points suggests that the interpolation makes the plasma frequency about 5% too low."]}, "run_times": {"this_property": ["r²SCAN single point with band energies, 44 runs (18 atoms, 168 k-points): from 55 s (bands at 136 k-points) to 3.3 min (bands at 783 k-points) on 16 vCPUs, summing to 81 min.", "BoltzTraP2, band interpolation and Boltzmann transport, 4 runs (18 atoms): from 5 s (15 bands, 136 irreducible k-points) to 37 s (16 bands, 2,738 irreducible k-points) on 4 vCPUs (AMD EPYC), summing to 58 s.", "BoltzTraP2, band interpolation and Boltzmann transport, 2 runs (18 atoms, 16 bands): 2.5 min (7,856 irreducible k-points) and 14 min (16,444 irreducible k-points) on 32 vCPUs.", "Together these used 31 vCPU-hours."]}}